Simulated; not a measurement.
{"formula": "TaON", "space_group": "C2/m", "property": "spin–orbit splittings at the band edges", "method": {"name": "r²SCAN with spin–orbit coupling", "program": "dft", "known_error": "In our tests on 11 semiconductors with no atom heavier than tellurium, r²SCAN's split-off energies were typically 5% under the measured ones (in Carrier and Wei, arXiv:cond-mat/0403409), while its gaps are usually too narrow, and its spin splittings have had only one test against measurement (Sakano et al., arXiv:1205.3005)."}, "notes": ["The bands, and so the gap, were made self-consistent with spin–orbit coupling, with no atom moved.", "The crystal has an inversion, which with time reversal keeps every level twofold, so no band's spins are split.", "Coordinates of k are in the reciprocal axes of the conventional cell.", "The remaining notes are on the crystal's structure and ground state.", "A real form can lie above another if it is made at high pressure or temperature. DFT can also misrank two forms, as r²SCAN puts rutile above anatase, and hcp Co above bcc.", "The gap in r²SCAN is typically 20 to 30% too narrow, by our tests."], "structure": {"cell": {"a": 13.062, "b": 3.857, "c": 6.722, "beta": 107.68}, "sites": [["Ta", "4i", 0.1023, 0, 0.2078], ["Ta", "4i", 0.1885, 0, 0.8049], ["O", "4i", 0.1403, 0, 0.5065], ["O", "4i", 0.3649, 0, 0.7893], ["N", "4i", 0.0543, 0, 0.863], ["N", "4i", 0.2586, 0, 0.1476]], "relaxed_in": "r²SCAN", "starting_structure": "a measured one from the Crystallography Open Database"}, "values": {"r²SCAN_gap_without_the_coupling_eV": 2.64, "r²SCAN_gap_with_the_coupling_eV": 2.63, "valence_top_at": "near k = (0, 0.33, 0)", "conduction_bottom_at": "near k = (0.22, 0, 0.22)", "valence_spin_splitting_meV": 0, "valence_spin_splitting_coefficient_α_eV_Å": 0, "conduction_spin_splitting_meV": 0, "conduction_spin_splitting_coefficient_α_eV_Å": 0}, "measured": ["Measured: band gap 2.03 eV (powder, optical).", "Measured: optical gap 2.15 eV (roughly, at an unstated temperature)."], "ground_state": {"method": "r²SCAN", "program": "dft", "energy_above_hull_meV_per_atom": 42, "magnetic_order": "none"}, "notes_on_the_results": {"notes": ["Without the coupling, neither edge is a threefold level that lies clear of the other bands, so no split-off energy is given.", "The remaining notes are on the crystal's structure and ground state.", "The crystal lies 42 meV per atom above another structure of this formula, a measured one (COD 1525454) in space group P2_1/c."]}, "run_times": {"this_property": ["r²SCAN+SOC single point with band energies (12 atoms, 72 k-points, with a search for the band edges): 2.9 min on 16 vCPUs (AMD EPYC)."]}}